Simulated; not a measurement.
{"formula": "LaTmO3", "space_group": "Pnma", "property": "self-trapping of a carrier as a small polaron", "of": {"carrier": "electron"}, "method": {"name": "r²SCAN supercell at one k-point, searched from several distortions in PBEsol, with the carrier's self-interaction avoided by taking its energy from an orbital of the distorted, neutral cell and its forces from a run with a twentieth of it, and corrected for the cell's size", "program": "VASP 6.6.1, with our DFT code for the permittivities, and pydefect 0.10.1 for the correction", "known_error": "In 34 cases in oxides and halides, of which only three were free holes, it agreed with measurement on whether a carrier traps itself."}, "notes": ["The remaining notes are on the crystal's structure and ground state.", "Tm is calculated as trivalent, with its 4f electrons held in the core, so their moment and levels are left out. Its PAW file is pslibrary's, regenerated with an added f projector that was set by agreement with VASP.", "Tm's empty 4f level may really lie below the conduction band, and narrow the gap.", "The gap in r²SCAN is usually too narrow, unless a real 4f level lies inside it."], "caution": "Some of these results are doubtful; see the notes after them.", "values": {"trapping_energy_eV": null}, "structure": {"cell": {"a": 6.017, "b": 8.394, "c": 5.828}, "sites": [["La", "4c", 0.0487, 0.25, 0.4854], ["Tm", "4a", 0, 0, 0], ["O", "4c", 0.4485, 0.25, 0.6212], ["O", "8d", 0.196, 0.5645, 0.6944]], "relaxed_in": "r²SCAN", "starting_structure": "a calculated one from the Materials Project"}, "ground_state": {"method": "r²SCAN", "program": "our DFT code", "energy_above_hull_meV_per_atom": 0, "magnetic_order_without_4f_moments": "none"}, "notes_on_the_results": {"notes": ["The supercell has 80 atoms, and its images lie 11.7 Å apart. In that cell, at one mean-value k-point, away from Γ, VASP relaxed three starting distortions with PBEsol, and then with r²SCAN the lowest that stayed localised. In r²SCAN, at that k-point, the undistorted cell's lowest empty orbital is 72% on La and 26% on Tm, counting only what lies within spheres about the atoms, which would miss much of it if it is s-like. The electron's level is the energy of the lowest empty orbital of the distorted, neutral cell.", "Self-trapping energy: not settled, since the electron is bound by 0.63 eV on La, whose empty 4f levels r²SCAN puts too low, so neither the site nor the energy can be trusted.", "In the lowest state whose relaxation finished in r²SCAN, the electron traps itself and gains 0.63 eV over a free one at the conduction-band bottom, and its level lies 1.70 eV below that edge. These numbers, and the structure below, are only for information and may be wrong.", "91% of its orbital is on one La. The La's 8 bonds to O, of 2.37 to 3.04 Å, lengthen by between 0.00 and 0.17 Å.", "These energies already include pydefect's correction for the cell's small size, mostly for the ions' polarisation beyond it. It lowers the electron's energy by 0.38 eV and deepens its level by 0.77 eV, but those parts depend on the supercell. The correction uses a high-frequency permittivity of 4.1 to 4.4 by axis, and a static permittivity of 27 to 38 by axis.", "The remaining notes are on the crystal's structure and ground state.", "Learned potentials relaxed some other structures of this formula and put them higher, and DFT didn't calculate them, so one may still be lower."]}, "run_times": {"this_property": ["Our DFT code, r²SCAN single point (20 atoms, 36 k-points): 16 s on 4 vCPUs (Intel Xeon Platinum 8259CL).", "Our DFT code, r²SCAN DFPT Γ-point phonons, permittivity and Born charges with their ground state (20 atoms, 36 k-points, 144-point k-mesh for the field's response in a reduced basis): 3.9 min on 16 vCPUs (AMD EPYC).", "pydefect, finite-size charge corrections, 4 runs: 3 to 5 s each on 4 vCPUs (AMD EPYC), summing to 15 s."]}}